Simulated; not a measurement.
{"formula": "MgMnGa2", "space_group": "P4/mmm", "property": "orbital make-up of the electronic states", "method": {"name": "r²SCAN, with Löwdin's projections of the states", "program": "our DFT code", "known_error": "In our tests on 61 crystals, our DFT code and VASP agreed within 0.05 eV on a centre and 1 point on a share nine times in ten, but another choice of orbitals often changes a share by 10 to 60% of itself, and typically moves a centre by 0.1 eV, or by 0.3 for an early metal's d and 0.7 for a metal's p."}, "notes": ["Our DFT code projects the states on free atoms' orbitals, made orthogonal by Löwdin's method, and our own script averages over energy, so counts and shares are approximate.", "A shell's centre is the mean energy of the middle 80% of its filled states, over all its element's atoms, and its marks are the means around their 10% and 90% points. Its count includes its share of the bonds, so a formally empty shell has one too.", "Energies are from the Fermi level, and states are counted down to −12 eV, or −17 for Ga 4s and Ga 4p. A shell may have gaps between its marks, so its centre is a mean and needn't be a level. Weight in a distant band can pull a mark far out, and the centre too.", "Densities of states are of both spins, and are converged to about 5%, except beside narrow peaks and in dips. Those at the Fermi level are averaged over about 0.1 eV, so beside a steep edge they take in its tail.", "The rest of the states lies in shells that aren't named, such as most elements' outer s, or in no orbital, as between the atoms. Most metals' empty p shells aren't projected on, so their neighbours' counts and shares take in part of that weight.", "The remaining notes are on the crystal's structure and ground state.", "r²SCAN can give a metal moments that are too large, or that the real one lacks, and can choose the wrong order."], "structure": {"cell": {"a": 4.087, "c": 3.878}, "sites": [["Mg", "1a", 0, 0, 0], ["Mn", "1c", 0.5, 0.5, 0], ["Ga", "2e", 0, 0.5, 0.5]], "relaxed_in": "r²SCAN", "starting_structure": "a calculated one from the Alexandria database"}, "values": {"filled_shells": {"Mn 3d": {"electrons_per_atom": 5.7, "centre_eV": -3.09, "lower_mark_eV": -4.3, "upper_mark_eV": -1.2}, "Ga 4s": {"electrons_per_atom": 1.3, "centre_eV": -6.61, "lower_mark_eV": -9.8, "upper_mark_eV": -1.8}, "Ga 4p": {"electrons_per_atom": 2.7, "centre_eV": -3.6, "lower_mark_eV": -7.9, "upper_mark_eV": -1.0}}, "states_at_the_fermi_level_per_eV_per_atom": 0.27, "mean_states_per_eV_per_atom_in_ranges_from_the_fermi_level": {"−1.5 to 0 eV": 0.36, "−0.3 to 0 eV": 0.26, "0 to 0.3 eV": 0.28, "0 to 1.5 eV": 0.49}, "shares_at_the_fermi_level_percent": {"Ga 4p": 39, "Mn 3d": 35, "Ga 4s": 9, "the rest": 18}, "states_at_the_fermi_level_per_eV_per_atom_of_its_element": {"Mn 3d": 0.37, "Ga 4s": 0.046, "Ga 4p": 0.21}}, "ground_state": {"method": "r²SCAN", "program": "our DFT code", "energy_above_hull_meV_per_atom": 51, "magnetic_order": "antiferromagnetic"}, "notes_on_the_results": {"notes": ["Within 1.5 eV of the Fermi level the density of states, per eV and atom and averaged over about 0.1 eV, is highest (0.89) at the upper end of that range. Within 1.5 eV of the Fermi level it is lowest (0.25) at −0.20 eV."]}, "run_times": {"this_property": ["Our DFT code, r²SCAN single point with density of states (8 atoms, 9×9×9 k-mesh, 16×16×16 k-mesh for the density of states, spin-polarised): 39 s on 16 vCPUs (Intel Xeon)."]}}